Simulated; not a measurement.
{"formula": "Hf2.5Ti2.5Si4", "space_group": "P4_12_12", "property": "random alloy", "of": {"alloy": "(Hf1-xTix)5Si4", "x": 0.5}, "method": {"name": "r²SCAN on a special quasirandom cell of 36 atoms, at 0 K and without the entropy of mixing", "program": "The DFT code, and icet 4.0 for the arrangement", "known_error": "We have no test on such alloys, and in our tests on eight alloys of two metals, the mixing energy missed the measured or fitted one by 17 meV per atom on average, and by 48 in Cu–Au."}, "notes": ["Neither end member was found to have moments, and the cell was calculated without spin.", "Hf is spread evenly over 3 kinds of site, though real atoms may prefer one.", "The formation energy is relative to ω-Ti (lower in r²SCAN than its usual form), hcp Hf and diamond Si."], "values": {"mixing_energy_meV_per_atom": 22.8, "interaction_parameter_eV_per_shared_site": 0.164, "formation_energy_eV_per_atom": -0.809, "density_g_per_cm3": 7.6, "volume_Å3_per_atom": 16.46, "volume_above_vegards_law_percent": 0.7}, "structure": {"cell": {"a": 6.878, "c": 12.525}, "sites": [[{"Hf": 0.5, "Ti": 0.5}, "4a", 0.1734, 0.1734, 0], [{"Hf": 0.5, "Ti": 0.5}, "8b", 0.0022, 0.8521, 0.1227], [{"Hf": 0.5, "Ti": 0.5}, "8b", -0.0004, 0.6521, 0.7166], ["Si", "8b", 0.0475, 0.3007, 0.8129], ["Si", "8b", 0.1455, 0.796, 0.9253]], "relaxed_in": "r²SCAN", "starting_structure": "one between the relaxed Hf5Si4 and Ti5Si4, both begun in the structure of Hf5Si4, which is a calculated one from the Materials Project"}, "ground_state": {"method": "r²SCAN", "program": "dft", "energy_above_hull_meV_per_atom": 92}, "notes_on_the_results": {"notes": ["Among measured and predicted phases the hull is of Hf2Ti3Si4 (P2_1/c), Hf3Si2 (P4/mbm) and HfSi (Pnma), and lies 69 meV per atom below the end members in this structure, from which the mixing energy is taken.", "The mixing energy takes the end members on the cell's own k-points, and would be 22.6 meV per atom with them on their usual meshes. In our tests on small cells of metals, the k-points left errors of up to 4 meV per atom in the mixing energy.", "The structure is the supercell's average, in Hf5Si4's symmetry, and the atoms lie up to 0.11 Å from its sites. A learned potential took the relaxation's first steps, and DFT finished it."]}, "run_times": {"this_property": ["The learned potential PET-MAD, first guess at the structure, which DFT may not use, 2 runs (36 atoms): 9 to 14 s each on 4 vCPUs (Intel Xeon).", "r²SCAN single point, 10 runs (36 atoms): from 53 s (75 k-points, light settings) to 16 min (75 k-points, spin-polarised, light settings) on 4 vCPUs, summing to 40 min.", "r²SCAN single point, 5 runs (spin-polarised, light settings): from 30 s (36 atoms, 75 k-points) to 3.5 min (72 atoms, 32 k-points) on 16 vCPUs, summing to 6.2 min.", "r²SCAN single point (36 atoms, 150 k-points): 4 s on one H100 GPU.", "r²SCAN relaxation (36 atoms, 64 k-points, 4 steps): 4 s on one H100 GPU.", "r²SCAN single point with band energies (36 atoms, 64 k-points, bands at 63 k-points): 5 s on one H100 GPU.", "r²SCAN single point with density of states (36 atoms, 32 k-points, 256-point k-mesh for the density of states): 56 s on 16 vCPUs (AMD EPYC).", "r²SCAN+SOC single point with density of states (36 atoms, 32 k-points, 256-point k-mesh for the density of states): 9 s on one H100 GPU.", "r²SCAN single point, 2 runs (36 atoms): 67 s (16 k-points, spin-polarised) and 69 s (64 k-points, light settings) on 4 vCPUs (Intel Xeon).", "r²SCAN single point, 16 runs: from 26 s to 2.0 min (both of those: 36 atoms, 64 k-points, spin-polarised, light settings) on 16 vCPUs (Intel Xeon), summing to 13 min.", "r²SCAN relaxation, 2 runs (36 atoms, 64 k-points, 5 steps): 31 to 60 s each on 16 vCPUs.", "r²SCAN single point with band energies (36 atoms, 100 k-points, bands at 63 k-points): 90 s on 16 vCPUs (Intel Xeon).", "The learned potential PET-MAD, relaxations of the shaken end members, with the choice of their supercell (36 atoms): 17 s on 4 vCPUs (Intel Xeon).", "icet and the learned potential PET-MAD, search for a special quasirandom structure, and its relaxation to start DFT from (36 atoms): 34 s on 4 vCPUs (Intel Xeon).", "Together these used 9.0 vCPU-hours and 23 s of an H100.", "Of these, the runs added for a random alloy's supercell (methods run: a learned potential, r²SCAN) used 8.8 vCPU-hours and 14 s of an H100.", "A calculation may also rest on runs that weren't added for it.", "Its runs, timed or not, include those on its pure end members."]}}